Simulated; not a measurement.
{"step": "SiI3OC(CH3)(CHC(CH3)(O))* → acac* + SiI3*", "abbreviations": {"acac": "acetylacetonate, C5H7O2"}, "face": "CoSi₂(111)", "about": "Part of a network of reactions for the thermal atomic layer deposition of CoSi2 on itself. The slab was cut from the crystal at rev-vdW-DF2's lattice (a = 5.349 Å), and is 10.7 Å thick, with its lowest 50% of atoms held and Si outermost. In rev-vdW-DF2 it had the lowest surface energy of 18 endings of 9 low-index faces that aren't polar, each in its smallest cell, at chemical potentials midway between those of the film's equilibria with its two neighbouring solids. In rev-vdW-DF2's tests of this slab with Cl, CO and an adatom, a finer k-mesh than the energies' moved an energy of adsorption by up to 0.02 eV (1.6%), a wider cell (where the site was the same) by 0.01 eV (1.2%), and more held layers by 0.09 eV (7.5%), where the percentages are of those energies' mean size.", "method": "Plane-wave PAW DFT in our DFT code. rev-vdW-DF2 made the structures and vibrations, from starts that learned potentials proposed, and r²SCAN+rVV10, optB88-vdW and RPBE are single points on those structures. optB88-vdW is close kin to rev-vdW-DF2, so their agreement shows little, and RPBE has no dispersion, so it binds large fragments too weakly. A star marks what is adsorbed. Each fragment is alone in its cell on a clean face, where a film that grows is crowded and rough. Energies are electronic, with no zero-point energy unless they say so. The slab is Co48Si96, with its lowest 72 atoms held, in a cell of 1.49 nm² by 30 Å, with a dipole correction. Its k-mesh is 2×2 shifted for structures and 3×3 shifted for energies, which are extrapolated from a Gaussian smearing of 0.2 eV. Each energy had a search for lower electronic states. rev-vdW-DF2's also tested for a magnet, and the other methods have spin only where it found one. Wavenumbers are with the slab held still, so by the reduced mass the stretch of a bond to one of its atoms is too low, by up to about half where that atom is much the lighter. Reactants and products are each at their lowest found, and apart, from runs that aren't among those timed here. For a metal complex that any cycle doses, a whole silane, H2, O2, O3 and N2O, that is only among the forms in which it lands from the gas. Free molecules and solids were relaxed in rev-vdW-DF2 too, in cells and meshes of their own, and each method has one cutoff for them and the slab. Atoms count as bonded within 1.22 times the sum of their covalent radii plus 0.1 Å, and hollows of different stacking aren't told apart.", "search": "The learned potential PET-MAD began 36 scans and 80 guesses with the bonds half made, and refined the lowest. Another learned potential climbed from 32 copies of the lowest tops. DFT tried 1 of the lowest paths, and a lower one may exist. Moves between sites and conformers are taken to be faster than the step. One calculator jumped between all these structures, which is the likely cause of any warning on its trajectory's energy.", "known_errors": ["Against 15 barriers of small molecules on Ru, Rh, Ir and NiAl, derived from measurements (three are those of functionals that match molecular beams, one of them RPBE), the mean absolute error was 0.41 eV (46% of the mean size) in rev-vdW-DF2, 0.50 (55%) in r²SCAN+rVV10, 0.35 (39%) in optB88-vdW and 0.16 (18%) in RPBE. On average rev-vdW-DF2 put the 7 from the gas 0.56 eV (77%) too low, the 5 splittings on the surface 0.29 eV (31%) too low and the 3 recombinations 0.28 eV (22%) too high. In rev-vdW-DF2, 29 differences between them of over 0.2 eV (0.87 on average) were 58% off, and 86% had the right sign. So rev-vdW-DF2 missed our pass mark (0.2 eV and 25%, with differences under 50% off and 85% right in sign). RPBE met it. Trends between faces are barely tested. No measured case had a halogen, a precursor or a large ligand, or was on Mo or a silicide.", "A random 162 steps were searched again on PET-MAD alone, about three times as hard and from another seed. In rev-vdW-DF2 its top was over 0.1 eV lower (about 14% of a typical barrier) in 24, and that much higher in 11. Only 10 of the lower ones were converged saddles that lead to the products, and those were at most 0.5 eV lower.", "As a test of the program alone, VASP made r²SCAN+rVV10 single points on the same structures for 1099 steps of smaller fragments without spin. Its barriers differed from our DFT code's by a mean 0.004 eV (0.6% of their mean size), and by at most 0.03."], "outcome": "On the lowest proposed path DFT couldn't converge this step's saddle, so the barrier is only an estimate, which may be too high or too low. The top is no stationary point: DFT relaxed it with its reacting coordinates held where PET-MAD's path was highest, and with springs on any other bond within the adsorbate that was about to part. Its distances from the slab were held too, as a first relaxation slid away from that point or was otherwise unsound. ", "reaction_energy_eV": {"rev-vdW-DF2": -0.68, "r²SCAN+rVV10": -0.64, "optB88-vdW": -0.62, "RPBE": -0.96, "range": "0.34 eV, 47% of their mean size (0.06 eV without RPBE)", "signs": "agree"}, "in_rev-vdW-DF2": {"apart": {"SiI3OC(CH3)(CHC(CH3)(O))*": "C to 1 Co and 1 Si; O to 1 Si; C to 1 Co; C to 1 Si", "acac*": "O to 1 Si (×2)", "SiI3*": "I to 1 Si (×3); Si to 1 Co and 3 Si"}, "at_the_top": {"bonds_to_the_slab_Å": {"O6–Si(s)": [1.73], "C7–Co(s)": [2.22], "C7–Si(s)": [2.37], "C9–Si(s)": [2.12], "Si15–Si(s)": [2.41], "I17–Si(s)": [2.73], "I18–Si(s)": [2.9]}, "own_bonds_Å": {"C1–C5": 1.48, "C5–O6": 1.36, "C5–C7": 1.42, "C7–C9": 1.49, "C9–C10": 1.52, "C9–O14": 1.34, "O14–Si15": 2.04, "Si15–I16": 2.52, "Si15–I17": 3.0, "Si15–I18": 2.69}, "bader_charge_e": -1.51, "bader_charges_e": {"C1": 0.02, "C5": 0.52, "O6": -1.31, "C7": -0.17, "C9": 0.34, "C10": 0.02, "O14": -1.23, "Si15": 1.02, "I16": -0.36, "I17": -0.32, "I18": -0.3}, "work_function_eV": {"clean": 5.15, "with_it": 4.79}, "d_band_centre_of_the_bonded_atoms_when_clean_eV": -1.25, "largest_move_of_a_slab_atom_Å": 0.24, "wavenumbers_cm-1": "188i 8 22 35 39 59 62 65 86 92 96 109 124 148 176 212 221 234 251 279 291 322 379 387 404 446 482 581 613 795 850 918 954 979 990 999 1124 1184 1222 1303 1349 1354 1380 1412 1414 1424 1443 2920 2921 2970 2974 2994 3021 3059", "structure_Å": "C1 0.00 0.00 2.76; H2 -0.67 -0.77 2.36; H3 -0.53 0.95 2.89; H4 0.34 -0.36 3.75; C5 1.21 0.14 1.92; O6 1.87 -1.03 1.69; C7 1.92 1.32 1.60; H8 3.01 1.17 1.56; C9 1.56 2.73 1.96; C10 2.53 3.44 2.88; H11 2.42 4.54 2.80; H12 2.33 3.16 3.93; H13 3.56 3.18 2.62; O14 0.24 2.93 2.06; Si15 -0.85 4.64 2.30; I16 -0.20 4.90 4.72; I17 -1.42 7.58 2.51; I18 -3.21 3.40 2.70; Si(s) 2.28 -1.05 0.01; Co(s) 1.17 0.94 -0.46; Si(s) 2.22 3.01 -0.03; Si(s) -0.99 4.77 -0.10; Si(s) -1.05 8.56 -0.01; Si(s) -4.27 2.90 0.04"}}, "notes": ["SiI3OC(CH3)(CHC(CH3)(O))* is taken as it lands from the gas, with no full bond from its Si to the slab. A form with one may be much lower, and may be the one in which it lands on another face.", "Whatever has over nine atoms other than H is in a wider cell than the rest. Each energy is taken against its own cell's clean slab.", "In RPBE the reactant lies above the free molecule at this structure, so that method's rates here mean little."], "run_times": ["a search for a fragment's poses with the learned potential PET-MAD (162 atoms): 1,847 s on 16 vCPUs (AMD EPYC).", "a search for a step's saddles with the learned potential PET-MAD (162 atoms): 7,752 s on 16 vCPUs (AMD EPYC).", "rev-vdW-DF2 search for a saddle and its ends in our DFT code, with the learned potential PET-MAD choosing the steps (162 atoms): 6,596 s on 16 vCPUs (AMD EPYC).", "rev-vdW-DF2 relaxation of a slab in our DFT code (144 atoms): 66 s on 16 vCPUs (AMD EPYC).", "rev-vdW-DF2 single point on a slab in our DFT code, with a search for lower electronic states, 2 runs (144 atoms): 41 to 635 s each on 16 vCPUs (AMD EPYC).", "r²SCAN+rVV10 single point on a slab in our DFT code, with a search for lower electronic states, 2 runs (144 to 162 atoms): 256 to 730 s each on 16 vCPUs (AMD EPYC, Intel Xeon).", "optB88-vdW single point on a slab in our DFT code, with a search for lower electronic states, 2 runs (144 to 162 atoms): 76 to 177 s each on 16 vCPUs (AMD EPYC, Intel Xeon).", "RPBE single point on a slab in our DFT code, with a search for lower electronic states, 2 runs (144 to 162 atoms): 65 to 83 s each on 16 vCPUs (AMD EPYC).", "searches for saddles and their ends with a learned potential, and not DFT (162 atoms): 32 s on one shared H100.", "rev-vdW-DF2 relaxation of a held top in our DFT code, with the learned potential PET-MAD choosing the steps (162 atoms): 161 s on 16 vCPUs (AMD EPYC).", "a run of our DFT code that needed more memory (162 atoms): 1,274 s on 16 vCPUs (Intel Xeon).", "rev-vdW-DF2 single point on a slab in our DFT code, with a search for lower electronic states (162 atoms): 867 s on 32 vCPUs (Intel Xeon).", "rev-vdW-DF2 force constants of an adsorbate by finite differences in our DFT code, 3 runs (162 atoms): 1,083 to 1,272 s each on 16 vCPUs (AMD EPYC)."]}